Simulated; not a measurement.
{"formula": "C24H12Cl4O8S8", "space_group": "C2/m", "property": "refractive index and optical absorption", "method": {"name": "r²SCAN+rVV10 by independent particles, moved to HSE06's gap, without excitons, local fields, phonons or spin–orbit coupling", "program": "dft", "known_error": "In our tests on three crystals of molecules or rare-gas atoms the refractive index was 6 to 9% too high, partly because their relaxed cells are denser than the measured ones."}, "notes": ["Local fields, which are strong in a molecule or a molecular ion, would lower the index most along its bonds, and can halve the birefringence, though they hardly changed a carbonate's.", "The onsets rest on HSE06's gap, which is too narrow in such crystals, and leave out excitons, which lower a real edge and so take back much of that error, or reverse it. In our two tests, that gap lay 0.3 and 0.4 eV above the measured edge of absorption."], "caution": "The crystal's structure or ground state is in some doubt; see the notes after the results.", "values": {"refractive_index_at_long_wavelengths": 2.35, "electronic_permittivity": 5.57, "refractive_index_at_589_nm": 2.25, "refractive_index_at_589_nm_by_polarisation": {"nearly perpendicular to the bc plane": 1.4, "at 9° from c": 2.07, "along b": 3.29}, "birefringence_at_long_wavelengths": 0.41, "birefringence_at_589_nm": 1.898, "abbe_number": null, "onset_of_direct_absorption_at_1_per_μm_eV": 0.87, "onset_above_band_gap_eV": 0.07, "onset_of_direct_absorption_at_10_per_μm_eV": 1.15, "direct_absorption_at_589_nm_per_μm": 0.061, "efficiency_of_an_ideal_solar_cell_0.5_μm_thick_by_direct_absorption_percent": 21.6}, "structure": {"cell": {"a": 12.977, "b": 13.486, "c": 9.115, "beta": 118.06}, "sites": [["C", "4i", 0.033, 0, 0.1741], ["C", "4i", 0.3804, 0, 0.9235], ["C", "8j", 0.02, 0.0912, 0.094], ["C", "8j", 0.0612, 0.4091, 0.0392], ["C", "8j", 0.1338, 0.2661, 0.5219], ["C", "8j", 0.1526, 0.4484, 0.6042], ["C", "8j", 0.1498, 0.2666, 0.6789], ["H", "8j", 0.0811, 0.2675, 0.0925], ["H", "8j", 0.1192, 0.2013, 0.4441], ["H", "8j", 0.1532, 0.2015, 0.7503], ["O", "8j", 0.0396, 0.1737, 0.1651], ["O", "8j", 0.1245, 0.3248, 0.0784], ["S", "8j", 0.1339, 0.379, 0.4344], ["S", "8j", 0.1639, 0.3801, 0.7711], ["Cl", "4i", 0.0739, 0, 0.3847], ["Cl", "4i", 0.2292, 0, 0.822]], "relaxed_in": "r²SCAN+rVV10", "starting_structure": "a measured one from the Crystallography Open Database"}, "ground_state": {"method": "r²SCAN+rVV10", "program": "dft", "energy_above_hull_meV_per_atom": 311, "magnetic_order": "none"}, "notes_on_the_results": {"notes": ["Every transition is moved up by 0.29 eV, which makes the least direct gap 0.84 eV, as in HSE06. The band gap in HSE06 is 0.80 eV, and without phonons nothing is absorbed between the two.", "The transition across r²SCAN+rVV10's least direct gap, at Γ, is weak: its Kane energy 2|p|²/m is 0.03 eV, as a mean over polarisations. The first transition at that point whose mean Kane energy is 1 eV or more lies 2.14 eV higher.", "Some polarisation reaches 1 per μm at 0.85 eV, and at 1.52 eV all of them do, a spread of 0.68 eV. The first polarisation lies along b and the last along b, 0° apart.", "Up to 8 eV, the mean ε₂, smoothed by 0.1 eV, has 7 peaks, of which the lowest in energy and the most prominent are 4.5 at 1.1 eV, 3.1 at 2.3 eV, 5.6 at 3.0 eV and 3.2 at 5.6 eV.", "Light of 589 nm lies above the direct gap, so the index there is the real part of a complex one, which we haven't tested and which can change fast with the wavelength. The mean index doesn't rise from 656 nm to 486, where it is 1.95 and 1.76, so it has no Abbe number.", "The mean indices, the absorption, its onsets and the efficiency are from n and k averaged over the three principal polarisations, whose permittivities are the eigenvalues of the complex tensor. The electronic permittivity is the mean of those eigenvalues in the static limit, and so needn't be the mean index squared. At 589 nm the three polarisations have indices of 1.40, 2.07 and 3.29, and coefficients 4πk/λ of 0.02, 0.03 and 0.12 per μm. The onsets that are given for single polarisations are for linear ones, which needn't be these. Where the polarisations differ much, a real film or powder can be far from their mean, depending on its grains' size and orientation.", "Sunlight (AM1.5G) offers 54.7 mA/cm² above the band gap of 0.80 eV, of which a film 500 nm thick on a mirror, with no reflection at its front, absorbs 46.1. With only the radiative loss of a perfect absorber with that gap, a film's efficiency would be 21.6%.", "At photon energies where a polarisation has a negative ε₁ and an ε₂ under 0.05, it reflects light and hardly absorbs it, so its k counts as zero in the absorption, the onsets and the efficiency.", "The remaining notes are on the crystal's structure and ground state.", "In our tests on crystals of molecules, so narrow a gap in r²SCAN+rVV10 was typically 25 to 40% narrower than HSE06's, which may itself be too narrow."]}, "run_times": {"this_property": ["HSE06 single point with band energies (56 atoms, 3×3×3 k-mesh, bands at 6 k-points): 83 s on 32 vCPUs (Intel Xeon).", "r²SCAN+rVV10 single point with independent-particle optics (56 atoms, 48 k-points, 272 bands, k·p interpolation between the k-points): 44 s on 16 vCPUs (AMD EPYC).", "r²SCAN+rVV10 single point with independent-particle optics (56 atoms, 48 k-points, 1 k-point for the optics, 70 empty bands): 36 s on 16 vCPUs (AMD EPYC).", "Together these used 66 vCPU-minutes."]}}